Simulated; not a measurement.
{"formula": "Tl2SiF6", "space_group": "Fm-3m", "property": "elastic stiffness", "method": {"name": "r²SCAN, from the stresses under strains of about 1% with the atoms relaxed, at 0 K", "program": "dft", "known_error": "In our tests of r²SCAN on semiconductors and insulators without moments, the bulk modulus was typically 6% from the measured one (167 crystals), and the shear modulus 4%, mostly too high (57)."}, "notes": ["The constants are the independent ones, in Voigt's notation.", "The first three moduli are a polycrystal's, as Hill's means of Reuss's and Voigt's bounds, and they give the sound speeds and the Debye temperature. The hydrostatic bulk modulus is a single crystal's, in the limit of zero pressure. The minimum conductivity is Cahill's estimate of what vibrations alone would carry in the same solid fully disordered, at high temperature, and isn't the crystal's.", "An elastically stable crystal can still have unstable vibrations.", "The values leave out spin–orbit coupling.", "The remaining notes are on the crystal's structure and ground state.", "Without spin–orbit coupling, the gap in r²SCAN of a halide of Tl or Pb is typically about 10% too narrow.", "With spin–orbit coupling a gap in r²SCAN is usually too narrow, so it needn't be nearer the real one than the gap without."], "structure": {"cell": {"a": 8.442}, "sites": [["Tl", "8c", 0.25, 0.25, 0.25], ["Si", "4a", 0, 0, 0], ["F", "24e", 0.2013, 0, 0]], "relaxed_in": "r²SCAN", "starting_structure": "a calculated one from the Materials Project"}, "values": {"bulk_modulus_GPa": 25.6, "shear_modulus_GPa": 6.2, "young_modulus_GPa": 17.2, "poisson_ratio": 0.39, "elastically_stable": true, "elastic_constants_GPa": {"C11": 34.6, "C12": 21.1, "C44": 5.8}, "density_g_per_cm3": 6.08, "hydrostatic_bulk_modulus_GPa": 25.6, "bulk_modulus_bounds_GPa": [25.6, 25.6], "shear_modulus_bounds_GPa": [6.2, 6.2], "universal_anisotropy_index": 0.0, "bulk_over_shear_modulus": 4.14, "young_moduli_along_x_y_z_GPa": [18.6, 18.6, 18.6], "linear_compressibilities_along_x_y_z_per_TPa": [13.0, 13.0, 13.0], "longitudinal_sound_speed_km_per_s": 2.36, "transverse_sound_speed_km_per_s": 1.01, "mean_sound_speed_km_per_s": 1.14, "debye_temperature_K": 133, "minimum_lattice_thermal_conductivity_W_per_m_K": 0.37}, "measured": ["Measured: density 5.72 g/cm³."], "ground_state": {"method": "r²SCAN", "program": "dft", "energy_above_hull_meV_per_atom": 0, "magnetic_order": "none"}, "run_times": {"this_property": ["r²SCAN relaxation in a fixed cell for the elastic constants, 3 runs (9 atoms, 5×5×5 k-mesh): from 4 s (1 step) to 13 s (4 steps) on 4 vCPUs (AMD EPYC), summing to 30 s."]}}